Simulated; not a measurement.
{"formula": "Cs2Li2ZnF6", "space_group": "R-3m", "property": "orbital make-up of the electronic states", "method": {"name": "r²SCAN, with Löwdin's projections of the states", "program": "our DFT code", "known_error": "In our tests on 61 crystals, our DFT code and VASP agreed within 0.05 eV on a centre and 1 point on a share nine times in ten, but another choice of orbitals often changes a share by 10 to 60% of itself, and typically moves a centre by 0.1 eV, or by 0.3 for an early metal's d and 0.7 for a metal's p."}, "notes": ["Our DFT code projects the states on free atoms' orbitals, made orthogonal by Löwdin's method, and our own script averages over energy, so counts and shares are approximate.", "A shell's centre is the mean energy of the middle 80% of its filled states, over all its element's atoms, and its marks are the means around their 10% and 90% points. Its count includes its share of the bonds, so a formally empty shell has one too.", "What a shell has below the lowest energy that is counted, as in the 2s bands of N, O and F, is left out, so its count can be short.", "In our tests against measurement (in arXiv:1505.05245 and arXiv:2007.11150), r²SCAN put the d states of Zn and Cd 1.6 to 3.2 eV too high.", "Energies are from the valence-band top, and states are counted down to −12 eV, or −17 for Cs 5p and Zn 3d. A shell may have gaps between its marks, so its centre is a mean and needn't be a level. Weight in a distant band can pull a mark far out, and the centre too.", "The shares of the highest filled and the lowest empty state are means over any states that are degenerate with them. Those within 0.3 eV can differ, since a flatter band nearby can outweigh that state.", "The empty d shell of Cs isn't projected on, so the other atoms' shares take in part of that weight.", "These states are calculated without spin–orbit coupling, which would split Cs 5p.", "The remaining notes are on the crystal's structure and ground state.", "The gap of a halide in r²SCAN is typically 25 to 35% too narrow, by our tests."], "caution": "Some of these results are doubtful; see the notes after them.", "structure": {"cell": {"a": 5.973, "c": 17.138}, "sites": [["Cs", "6c", 0, 0, 0.2232], ["Li", "6c", 0, 0, 0.4059], ["Zn", "3a", 0, 0, 0], ["F", "18h", 0.1616, 0.8384, 0.0698]], "relaxed_in": "r²SCAN", "starting_structure": "a calculated one from the Alexandria database"}, "values": {"filled_shells": {"Cs 5p": {"electrons_per_atom": 5.9, "centre_eV": -5.19, "lower_mark_eV": -5.6, "upper_mark_eV": -3.8}, "Zn 3d": {"electrons_per_atom": 10.0, "centre_eV": -2.34, "lower_mark_eV": -3.6, "upper_mark_eV": -0.2}, "F 2p": {"electrons_per_atom": 5.8, "centre_eV": -1.6, "lower_mark_eV": -3.3, "upper_mark_eV": -0.6}}, "shares_within_0.3_eV_of_the_valence_band_top_percent": {"F 2p": 58, "Zn 3d": 40, "the rest": 2}, "shares_within_0.3_eV_of_the_conduction_band_bottom_percent": {"F 2p": 3, "the rest": 97}, "shares_of_the_highest_filled_state_percent": {"F 2p": 60, "Zn 3d": 39, "the rest": 1}, "shares_of_the_lowest_empty_state_percent": {"F 2p": 1, "the rest": 99}}, "ground_state": {"method": "r²SCAN", "program": "our DFT code", "energy_above_hull_meV_per_atom": 64, "magnetic_order": "none"}, "notes_on_the_results": {"notes": ["The highest energy at which Cs 5p holds most of the states is −4.72 eV, and the next band begins 0.90 eV above that.", "The rest of the states lies in shells that aren't named, such as most elements' outer s, or in no orbital, as between the atoms. At the conduction-band bottom it is so large that the named shells are a poor description. Most metals' empty p shells aren't projected on, so their neighbours' counts and shares take in part of that weight.", "The remaining notes are on the crystal's structure and ground state.", "The crystal's relaxation began in space group C2/m with 11 atoms in the primitive cell, and ended within 0.03 Å of the higher symmetry of space group R-3m."]}, "run_times": {"this_property": ["Our DFT code, r²SCAN single point with density of states (11 atoms, 180 k-points, 1,690-point k-mesh for the density of states): 23 s on 16 vCPUs (Intel Xeon)."]}}